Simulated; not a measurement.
{"formula": "Bi2S3", "space_group": "Pnma", "property": "the optical frequencies, with the atoms that move in each", "method": {"name": "lattice dynamics at Γ, starting from the crystal as relaxed in OFR2", "program": "VASP 6.6.1", "run_in": "OFR2", "as_run": ["VASP calculated the vibrations at Γ from displacements in OFR2, for the relaxed crystal."], "in_general": "The harmonic frequencies at the zone centre of the primitive cell are calculated in the ground state's own method and magnetic order, for a metal or an insulator. They leave out the longitudinal shift, anharmonicity and the rest of the zone, so they can't show that a crystal is stable. Against 15 or more crystals' measurements, r²SCAN's and HSE06's highest frequency was typically 2 or 3% off, more if soft. Our DFT code gives the force constants, or VASP the forces on displaced atoms, from which our own scripts take them. The scripts impose the crystal's symmetry and the acoustic sum rule, and find the modes."}, "notes": ["VASP calculated the vibrations at Γ from displacements in OFR2, for the relaxed crystal."], "caution": "Some of these results are doubtful; see the notes after them.", "structure": {"cell": {"a": 11.336, "b": 3.974, "c": 11.023}, "sites": [["Bi", "4c", 0.0124, 0.25, 0.1741], ["Bi", "4c", 0.339, 0.25, 0.9673], ["S", "4c", 0.0493, 0.25, 0.6293], ["S", "4c", 0.2147, 0.25, 0.3064], ["S", "4c", 0.3777, 0.25, 0.5564]], "relaxed_in": "OFR2", "starting_structure": "a measured one from the Crystallography Open Database"}, "values": {"lowest_optical_vibration_at_Γ_in_cm⁻¹": 18, "highest_vibration_at_Γ_without_the_longitudinal_shift_in_cm⁻¹": 297}, "notes_on_the_results": {"notes": ["Optical vibrations at Γ in cm⁻¹, each with the element that has the largest share of its kinetic energy: 18 (85% Bi), 28 (92% Bi), 33 (93% Bi), 33 (97% Bi), 37 (97% Bi), 41 (96% Bi), 43 (90% Bi), 46 (95% Bi), 47 (94% Bi), 51 (95% Bi), 52 (96% Bi), 54 (82% Bi), 56 (93% Bi), 59 (87% Bi), 73 (91% Bi), 78 (82% Bi), 79 (79% Bi), 82 (88% Bi), 85 (92% Bi), 98 (93% Bi), 104 (91% Bi), 108 (82% S), 116 (73% S), 121 (86% S), 134 (87% S), 169 (98% S), 178 (97% S), 178 (99% S), 179 (95% S), 187 (90% S), 187 (82% S), 188 (96% S), 189 (95% S), 199 (96% S), 202 (95% S), 204 (96% S), 207 (95% S), 214 (99% S), 214 (99% S), 218 (90% S), 218 (93% S), 221 (96% S), 225 (99% S), 227 (98% S), 237 (97% S), 239 (95% S), 240 (94% S), 241 (92% S), 255 (95% S), 261 (96% S), 267 (92% S), 267 (95% S), 274 (90% S), 274 (95% S), 280 (94% S), 283 (93% S), 297 (91% S). In a polar crystal these are the transverse frequencies.", "The lowest frequency is too near zero to tell whether the crystal would distort, since for such a vibration a real one under 20 cm⁻¹ can't be told from an imaginary one.", "Each element's frequency in cm⁻¹, if one of its atoms moved in every primitive cell, all in step, with the other atoms held, as a root mean square over sites and directions: Bi 86 and S 213. That leaves out the forces between an atom and its own copies, the nearest 4.0 Å away, so an atom that moved alone could be far faster. The root mean square of all the frequencies at Γ, with the three acoustic ones as zero, is 173 cm⁻¹."], "on_the_method": {"caveats": ["The lowest frequency is too near zero to tell whether the crystal would distort, since for such a vibration a real one under 20 cm⁻¹ can't be told from an imaginary one."]}}, "run_times": {"this_calculation": ["VASP, OFR2 forces in one displaced cell for Γ phonons, 40 runs (20 atoms): from 4.0 min (60 k-points) to 41 min (216 k-points) on 16 vCPUs, summing to 12 h."]}}